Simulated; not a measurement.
{"property": "binding energies and charge levels of a defect pair", "host": "bixbyite In₂O₃", "formula": "In2O3", "space_group": "Ia-3", "defect": "Mo on a site of In next to Si on a site of In", "symbol": "Mo_In–Si_In", "method": "The defects' values and the gaps are calculated by DFT, and not measured. The main ones are the hybrid HSE06's, with PBE0's and r²SCAN's beside them where those were obtained. The program is the DFT code, a plane-wave PAW code, at 420 eV, with one mean-value k-point in each supercell. In every functional the cell is held at r²SCAN's lattice, and the host's sites and the distances between them are r²SCAN's. At each charge r²SCAN relaxed many starts in the small cell (sites, bonds made or broken, spins and random moves), and the best of those in the main cell. HSE06 then relaxed the best few at the charges that might be stable, with further starts where a carrier might settle on one atom. PBE0, whose gap is wider, relaxed HSE06's lowest states again. Charged cells have Kumagai and Oba's correction (Phys. Rev. B 89, 195205), by our own code, with the static permittivity. Band edges are the perfect crystal's in the same functional, a hybrid's from a coarse mesh plus r²SCAN's change to a fine one, and they aren't shifted to the measured gap. As a check of the size, r²SCAN's lowest structures were relaxed again in the large cell. There is no spin–orbit coupling, dispersion term or vibrational energy. Each run's spin is collinear and fixed. Open shells with no net spin were tried only on dangling bonds in a covalent crystal, or where some moments had turned over by themselves. Holes on separate anions were mostly tried only with parallel spins, so their net spin is undecided.", "known_error": "Against 60 measured levels of pairs, most of them in Si and none a deep one in an oxide, this method's HSE06 missed by 0.09 eV on average and by at most 0.42, so close levels or spins may be in the wrong order, and 14 of the 60 came out metastable or at or beyond a band's edge. Against 18 measured binding energies HSE06 missed by 0.21 eV on average and by at most 0.74, nearly always binding too strongly. Other functionals' values weren't checked against measurements. Levels in wide-gap oxides and nitrides are probably less sure, since they move with the share of exact exchange. The large cell moved about 95% of r²SCAN's levels and bindings by 0.09 eV or less, though it tends to move a layered host's further. Searching 61 defects again, with three times the random moves, found a lower state in HSE06 for 5 of them, by 0.2 to 0.5 eV, and at 7 of 183 stable charges.", "definitions": "The two parts are nearest neighbours of their kinds of site, and an interstitial lies beside its partner or on an atom beside it. A binding energy is the separate parts' energy less the pair's, so it's positive where they attract. At a fixed charge the parts share it in the cheapest way that their counted states allow, which may leave a hole (h⁺) or an electron (e⁻) to the crystal. At a given Fermi level each has its own stable charge, and electrons come and go at that level. A neutral defect is the lowest of its neutral state and its charged ones with their carriers given to the crystal, at the band's edge or self-trapped. Each charge has the lowest sites, shape and spin that were found for it, so a level may join states on unlike sites. Levels are thermodynamic. Stable charges, structures and unlabelled values are HSE06's. A level at or just beyond an edge is of a localised state, and may lie inside the real gap, above all where HSE06's is too narrow. Another functional's values are for the same charges, from its own valence band, and may lie outside its own gap. They're left out where no such state was obtained in it, or its lowest isn't counted. A state isn't counted if a carrier has over 30% of its weight spread on the far half of the atoms, so shallow, hydrogen-like levels are missing, and such a donor or acceptor shows as charged across the gap. Nor is one in which the host breaks down at an extreme charge, by joining its anions with more holes than the parts bring or by further atoms leaving their sites, though most that have a milder charge's shape do count, as do most pairs with v_O at +2. Such states weren't searched in full. A state's energy is its cell's less the perfect cell's, with its electrons exchanged at the valence band's top and no reservoir for its atoms. Its nearest atoms are in Å from its middle. An atom's moment is the spin in its share of the cell, which can be a neighbour's dangling bond's. A small v is a vacancy.", "band_gap_eV": {"HSE06": 2.6, "PBE0": 3.3, "r2SCAN": 1.66}, "binding_energies": {"at_fixed_charge": [{"reaction": "Mo_In(+3) + Si_In(+1) → Mo_In–Si_In(+4)", "binding_eV": {"HSE06": -0.29, "PBE0": -0.28, "r2SCAN": -0.39, "r2SCAN_in_the_large_cell": -0.43}}, {"reaction": "Mo_In(+2) + Si_In(+1) → Mo_In–Si_In(+3)", "binding_eV": {"HSE06": -0.05, "PBE0": -0.04, "r2SCAN": -0.14, "r2SCAN_in_the_large_cell": -0.16}}, {"reaction": "Mo_In(+1) + Si_In(+1) → Mo_In–Si_In(+2)", "binding_eV": {"HSE06": -0.01, "PBE0": 0.0, "r2SCAN": -0.1}}], "by_fermi_level_in_HSE06": [{"fermi_level": "the host's own trapped hole's", "reaction": "Mo_In(+3) + Si_In(+1) → Mo_In–Si_In(+4)", "binding_eV": {"HSE06": -0.29}}, {"fermi_level": "mid-gap", "reaction": "Mo_In(+3) + Si_In(+1) → Mo_In–Si_In(+4)", "binding_eV": {"HSE06": -0.29}}, {"fermi_level": "the conduction band's bottom", "reaction": "Mo_In(+1) + Si_In(+1) → Mo_In–Si_In(+2)", "binding_eV": {"HSE06": -0.01}}], "between_neutral_defects_in_HSE06": {"binding_eV": {"HSE06": -0.01}, "with_their_carriers_in_the_crystal": ["Mo_In–Si_In(+2)", "Mo_In(+1)", "Si_In(+1)"]}, "further_apart_in_r2SCAN": {"charge": 4, "about": "Some pairings beyond nearest neighbours, on the nearest pair's kinds of site, each relaxed once at its spin, with no search. A negative energy means that it's bound more strongly.", "pairings": [{"sites_apart_Å": 5.08, "energy_above_the_nearest_pair_eV": {"r2SCAN": 0.59}}, {"sites_apart_Å": 5.08, "energy_above_the_nearest_pair_eV": {"r2SCAN": 0.71}}, {"sites_apart_Å": 5.13, "energy_above_the_nearest_pair_eV": {"r2SCAN": 0.52}}, {"sites_apart_Å": 5.13, "energy_above_the_nearest_pair_eV": {"r2SCAN": 0.82}}]}}, "stable_charges_in_HSE06": [4, 3, 2], "charge_transition_levels": [{"transition": "(+4/+3)", "above_valence_band_eV": {"HSE06": 1.37, "PBE0": 1.74, "r2SCAN": 0.81, "r2SCAN_in_the_large_cell": 0.81}, "below_conduction_band_in_HSE06_eV": 1.23}, {"transition": "(+3/+2)", "above_valence_band_eV": {"HSE06": 2.27, "PBE0": 2.64, "r2SCAN": 1.66}, "below_conduction_band_in_HSE06_eV": 0.33}], "parts_alone": {"Mo_In": {"stable_charges_in_HSE06": [3, 2, 1], "charge_transition_levels": [{"transition": "(+3/+2)", "above_valence_band_eV": {"HSE06": 1.62, "PBE0": 1.98, "r2SCAN": 1.06, "r2SCAN_in_the_large_cell": 1.08}, "below_conduction_band_in_HSE06_eV": 0.99}, {"transition": "(+2/+1)", "above_valence_band_eV": {"HSE06": 2.31, "PBE0": 2.69, "r2SCAN": 1.7, "r2SCAN_in_the_large_cell": 1.71}, "below_conduction_band_in_HSE06_eV": 0.29}]}, "Si_In": {"stable_charges_in_HSE06": [1], "charge_transition_levels": []}}, "states": [{"method": "HSE06", "charge": 4, "stable_for_fermi_levels_eV": [0.0, 1.37], "net_spin_μB": 0, "structure": "One Si lies on a 6-fold site of In, with 4 O at 1.67 to 1.71 Å. One Mo lies on a 6-fold site of In, with 6 O at 1.78 to 2.31 Å. Those two atoms are 3.43 Å apart.", "energy_eV": {"HSE06": 5598.289}, "of_which_Kumagai_Oba_correction_eV": 1.847, "nearest_atoms": ["Si 0.02 -1.15 -1.27", "Mo -0.02 1.15 1.27", "O -1.04 -2.03 -2.20", "O 0.83 -0.07 -2.27", "O 0.87 -2.06 -0.13", "O -1.03 -0.24 -0.28", "O 1.37 0.68 0.27", "O 0.77 2.45 2.20", "O -1.03 2.36 0.35", "O -1.37 0.39 2.30", "O 1.11 -0.16 2.63", "O 1.63 -2.73 -2.65"], "next_state_found": {"method": "HSE06", "higher_by_eV": {"HSE06": 0.04}, "net_spin_μB": 0, "structure": "One Si lies 0.58 Å from a 6-fold site of In, with 4 O at 1.65 to 1.71 Å. One Mo lies on a 6-fold site of In, with 6 O at 1.79 to 2.18 Å. Those two atoms are 3.95 Å apart."}}, {"method": "HSE06", "charge": 3, "stable_for_fermi_levels_eV": [1.37, 2.27], "net_spin_μB": 1, "structure": "One Si lies on a 6-fold site of In, with 4 O at 1.67 to 1.70 Å. One Mo lies on a 6-fold site of In, with 6 O at 1.80 to 2.28 Å. Those two atoms are 3.39 Å apart. Its largest moments, in μB, are 0.80 on Mo.", "energy_eV": {"HSE06": 5599.661}, "of_which_Kumagai_Oba_correction_eV": 0.982, "nearest_atoms": ["Si 0.01 -1.13 -1.26", "Mo -0.01 1.13 1.26", "O -1.06 -2.00 -2.20", "O 0.82 -0.06 -2.27", "O 0.86 -2.05 -0.14", "O -1.03 -0.23 -0.26", "O 1.42 0.70 0.25", "O -1.42 0.44 2.36", "O 0.92 2.50 2.22", "O -1.10 2.43 0.34", "O 1.11 -0.17 2.62", "O 1.62 -2.72 -2.66"], "next_state_found": {"method": "HSE06", "higher_by_eV": {"HSE06": 0.25}, "net_spin_μB": 1, "structure": "One Mo lies on a 6-fold site of In, with 6 O at 1.80 to 2.23 Å. One Si lies on a 6-fold site of In, with 4 O at 1.67 to 1.71 Å. Those two atoms are 3.44 Å apart. Its largest moments, in μB, are 0.78 on Mo."}}, {"method": "HSE06", "charge": 2, "stable_for_fermi_levels_eV": [2.27, 2.6], "net_spin_μB": 2, "structure": "One Mo lies on a 6-fold site of In, with 6 O at 1.92 to 2.27 Å. One Si lies 0.30 Å from a 6-fold site of In, with 4 O at 1.68 to 1.70 Å. Those two atoms are 3.38 Å apart. Its largest moments, in μB, are 1.59 on Mo.", "energy_eV": {"HSE06": 5601.933}, "of_which_Kumagai_Oba_correction_eV": 0.38, "nearest_atoms": ["Mo 1.11 -1.27 0.00", "Si -1.11 1.27 0.00", "O -1.99 2.21 -1.08", "O -0.08 2.33 0.80", "O -2.09 0.17 0.82", "O -0.21 0.27 -1.03", "O 0.60 -0.21 1.52", "O 2.55 -2.21 0.97", "O 2.51 -0.31 -1.12", "O 0.36 -2.42 -1.50", "O -0.13 -2.63 1.11", "O -2.73 2.69 1.62"], "next_state_found": {"method": "HSE06", "higher_by_eV": {"HSE06": 0.19}, "net_spin_μB": 2, "structure": "One Mo lies on a 6-fold site of In, with 6 O at 1.91 to 2.30 Å. One Si lies on a 6-fold site of In, with 4 O at 1.68 to 1.71 Å. Those two atoms are 3.47 Å apart. Its largest moments, in μB, are 1.58 on Mo."}}], "search": {"charges_tried": [0, 1, 2, 3, 4, 5, 6], "r2SCAN_relaxations_in_the_small_cell": 446, "r2SCAN_relaxations_in_the_main_cell": 33, "HSE06_relaxations": 16}, "host_crystal": {"lattice": "relaxed in r²SCAN", "primitive_cell_Å": ["5.0785 5.0785 5.0785", "5.0785 -5.0785 -5.0785", "-5.0785 5.0785 -5.0785"], "atoms_Å": ["In 0.0000 0.0000 0.0000", "In 0.0000 5.0785 0.0000", "In 0.0000 0.0000 -5.0785", "In 5.0785 0.0000 0.0000", "In -2.1945 5.0785 -2.5393", "In 7.2731 0.0000 -2.5393", "In 2.1945 0.0000 -2.5393", "In 2.8840 5.0785 -2.5393", "In 2.5393 2.8840 0.0000", "In 2.5393 2.1945 -5.0785", "In 7.6178 2.1945 0.0000", "In -2.5393 2.8840 -5.0785", "In 0.0000 2.5393 -7.2731", "In 5.0785 2.5393 2.1945", "In 5.0785 2.5393 -2.8840", "In 0.0000 2.5393 -2.1945", "O 0.9685 1.4232 -3.7361", "O 4.1100 3.6553 -1.3424", "O -0.9685 3.6553 -3.7361", "O 6.0471 1.4232 -1.3424", "O 0.9685 8.7339 -1.3424", "O 4.1100 -3.6553 -3.7361", "O -0.9685 6.5017 -1.3424", "O 6.0471 -1.4232 -3.7361", "O 1.3424 6.0471 -3.6553", "O 3.7361 -0.9685 -1.4232", "O 1.3424 4.1100 -1.4232", "O 3.7361 0.9685 -3.6553", "O 3.7361 6.0471 3.6553", "O 1.3424 -0.9685 -8.7339", "O 3.7361 4.1100 1.4232", "O 1.3424 0.9685 -6.5017", "O 1.4232 6.4210 0.9685", "O 3.6553 -1.3424 -6.0471", "O 3.6553 6.4210 -0.9685", "O 1.4232 -1.3424 -4.1100", "O 3.6553 3.7361 -4.1100", "O 1.4232 1.3424 -0.9685", "O 1.4232 3.7361 -6.0471", "O 3.6553 1.3424 0.9685"], "static_permittivity_in_r2SCAN_xx_yy_zz": [10.5, 10.5, 10.5], "supercells": {"small": {"atoms": 80, "nearest_image_Å": 10.2}, "main": {"atoms": 160, "nearest_image_Å": 14.4, "matrix": [[-1, 1, 0], [-1, -1, -2], [-1, -2, -1]], "k_point": [-0.02, 0.52, -0.25]}, "large": {"atoms": 320, "nearest_image_Å": 17.6}}}, "notes_on_the_results": {"notes_with_values_in_HSE06_unless_they_name_another_method": ["In HSE06 the host traps a hole by itself, 0.11 eV from the band's edge, so a further one that a defect holds no more than 0.05 eV deeper isn't counted."]}, "run_times": ["search of many r²SCAN relaxations, four at a time, in the small cell, 12 runs (80 atoms): 680 to 3,243 s each on 16 vCPUs (AMD EPYC).", "r²SCAN relaxation, in the main cell, 38 runs: 64 to 457 s each on 8 vCPUs (AMD EPYC, Intel Xeon).", "HSE06 band edges, in the primitive cell (40 atoms): 15 s on 32 vCPUs (AMD EPYC).", "r²SCAN band edges, in the primitive cell, 2 runs (40 atoms): 7 to 12 s each on 32 vCPUs (AMD EPYC).", "HSE06 relaxation, in the main cell, 17 runs: 6 to 27 s each on one H100.", "r²SCAN relaxation, in the large cell: 54 s on 32 vCPUs (AMD EPYC).", "r²SCAN relaxation, in the large cell, 3 runs: 8 to 22 s each on one H100.", "PBE0 relaxation, in the main cell, 4 runs: 6 to 11 s each on one H100.", "PBE0 band edges, in the primitive cell (40 atoms): 12 s on 32 vCPUs (AMD EPYC)."]}